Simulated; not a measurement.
{"series": "Ions by the loss of H from fluorinated ethers with three to five carbons, in the gas", "what_changes": "the molecule", "about": "These values are gathered from the members' own records, and the series may have further members that aren't given here. A pair of members is compared in the methods that have both. The methods disagree on it if two put it in opposite orders, each by more than any stated margin, and it's otherwise too close to tell if one is within that margin. Signs are counted likewise. A percentage is null where the mean size is within the margin. Agreement between methods doesn't show that they're right.", "quantities": [{"quantity": "the threshold at 0 K of dissociative attachment, with the electron on what is lost, in eV", "methods_and_checks": ["A threshold is the least energy that an electron has to bring for the parts at rest, with no barrier or resonance calculated, and a negative one means that the step gives out energy. Single points in PySCF, in a triple-zeta basis with diffuse functions (quadruple zeta for CCSD(T)), on ωB97X-D3(BJ) structures, with a shared spin–orbit shift and, unless the value is vertical, zero-point energy. A member may never have been made. Each ion has the lowest form that any start reached. Other isomers weren't searched for, and may lie lower. Thresholds of attachment aren't checked against measurements."], "members": [{"member": "e⁻ + n-C3F7OCH3 → CF3CF2CF2OCH2 + H⁻", "ωB97M-V": 3.52, "PBE0-D3(BJ)": 3.54, "r²SCAN-D4": 3.39, "B2GP-PLYP-D3(BJ)": 3.7}, {"member": "e⁻ + i-C3F7OCH3 → (CF3)2CFOCH2 + H⁻", "ωB97M-V": 3.47, "PBE0-D3(BJ)": 3.5, "r²SCAN-D4": 3.35, "B2GP-PLYP-D3(BJ)": 3.65}, {"member": "e⁻ + CF3CH2OCF2CHF2 → CHF2CF2OCHCF3 + H⁻", "ωB97M-V": 3.47, "PBE0-D3(BJ)": 3.48, "r²SCAN-D4": 3.33, "B2GP-PLYP-D3(BJ)": 3.67}], "agreement": {"margin": 0.05, "all methods": {"on_each_member's_sign": {"agree": 3, "disagree": 0}, "on_each_pair's_order": {"agree": 0, "disagree": 0, "too_close_to_tell": 3}}, "PBE0-D3(BJ) against ωB97M-V": {"on_each_member's_sign": {"agree": 3, "disagree": 0}, "on_each_pair's_order": {"agree": 0, "disagree": 0, "too_close_to_tell": 3}, "mean_difference": 0.02, "mean_absolute_difference_as_percent_of_the_mean_size": 0.6, "mean_absolute_difference_in_changes_between_members_as_percent_of_their_mean_size": null}, "r²SCAN-D4 against ωB97M-V": {"on_each_member's_sign": {"agree": 3, "disagree": 0}, "on_each_pair's_order": {"agree": 0, "disagree": 0, "too_close_to_tell": 3}, "mean_difference": -0.13, "mean_absolute_difference_as_percent_of_the_mean_size": 3.7, "mean_absolute_difference_in_changes_between_members_as_percent_of_their_mean_size": null}, "B2GP-PLYP-D3(BJ) against ωB97M-V": {"on_each_member's_sign": {"agree": 3, "disagree": 0}, "on_each_pair's_order": {"agree": 0, "disagree": 0, "too_close_to_tell": 3}, "mean_difference": 0.187, "mean_absolute_difference_as_percent_of_the_mean_size": 5.4, "mean_absolute_difference_in_changes_between_members_as_percent_of_their_mean_size": null}}}, {"quantity": "the threshold at 0 K of dissociative ionisation, in eV", "methods_and_checks": ["A threshold is the least energy that an electron has to bring for the parts at rest, with no barrier or resonance calculated, and a negative one means that the step gives out energy. Single points in PySCF, in a triple-zeta basis with diffuse functions (quadruple zeta for CCSD(T)), on ωB97X-D3(BJ) structures, with a shared spin–orbit shift and, unless the value is vertical, zero-point energy. A member may never have been made. Each ion has the lowest form that any start reached. Other isomers weren't searched for, and may lie lower. The check that follows covers only the members that are marked as within it. On 16 measured thresholds of dissociative ionisation (of halomethanes, three hydrides and three carbonyls), ωB97M-V is off by a mean of 0.25 eV (2.1%), which passes the limit of 3% that was set beforehand, as do its trends."], "members": [{"member": "e⁻ + n-C3F7OCH3 → CF3CF2CF2OCH2⁺ + H + 2 e⁻", "note": "It's within the check.", "ωB97M-V": 12.24, "PBE0-D3(BJ)": 12.23, "r²SCAN-D4": 12.22, "B2GP-PLYP-D3(BJ)": 12.24}, {"member": "e⁻ + i-C3F7OCH3 → (CF3)2CFOCH2⁺ + H + 2 e⁻", "note": "It's within the check.", "ωB97M-V": 12.13, "PBE0-D3(BJ)": 12.1, "r²SCAN-D4": 12.11, "B2GP-PLYP-D3(BJ)": 12.11}, {"member": "e⁻ + CF3CH2OCF2CHF2 → CHF2CF2OCHCF3⁺ + H + 2 e⁻", "note": "It's within the check.", "ωB97M-V": 12.54, "PBE0-D3(BJ)": 12.5, "r²SCAN-D4": 12.44, "B2GP-PLYP-D3(BJ)": 12.55}], "agreement": {"margin": 0.05, "all methods": {"on_each_member's_sign": {"agree": 3, "disagree": 0}, "on_each_pair's_order": {"agree": 3, "disagree": 0}}, "PBE0-D3(BJ) against ωB97M-V": {"on_each_member's_sign": {"agree": 3, "disagree": 0}, "on_each_pair's_order": {"agree": 3, "disagree": 0}, "mean_difference": -0.0267, "mean_absolute_difference_as_percent_of_the_mean_size": 0.2, "mean_absolute_difference_in_changes_between_members_as_percent_of_their_mean_size": 7.3}, "r²SCAN-D4 against ωB97M-V": {"on_each_member's_sign": {"agree": 3, "disagree": 0}, "on_each_pair's_order": {"agree": 3, "disagree": 0}, "mean_difference": -0.0467, "mean_absolute_difference_as_percent_of_the_mean_size": 0.4, "mean_absolute_difference_in_changes_between_members_as_percent_of_their_mean_size": 19.5}, "B2GP-PLYP-D3(BJ) against ωB97M-V": {"on_each_member's_sign": {"agree": 3, "disagree": 0}, "on_each_pair's_order": {"agree": 3, "disagree": 0}, "mean_difference": -0.00333, "mean_absolute_difference_as_percent_of_the_mean_size": 0.1, "mean_absolute_difference_in_changes_between_members_as_percent_of_their_mean_size": 7.3}}}, {"quantity": "the threshold at 0 K of dissociative attachment, with the electron on what remains, in eV", "methods_and_checks": ["A threshold is the least energy that an electron has to bring for the parts at rest, with no barrier or resonance calculated, and a negative one means that the step gives out energy. Single points in PySCF, in a triple-zeta basis with diffuse functions (quadruple zeta for CCSD(T)), on ωB97X-D3(BJ) structures, with a shared spin–orbit shift and, unless the value is vertical, zero-point energy. A member may never have been made. Each ion has the lowest form that any start reached. Other isomers weren't searched for, and may lie lower. Thresholds of attachment aren't checked against measurements."], "members": [{"member": "e⁻ + n-C3F7OCH3 → CF3CF2CF2OCH2⁻ + H", "ωB97M-V": 3.15, "PBE0-D3(BJ)": 3.23, "r²SCAN-D4": 3.17, "B2GP-PLYP-D3(BJ)": 3.2}, {"member": "e⁻ + i-C3F7OCH3 → (CF3)2CFOCH2⁻ (rearranged) + H", "note": "(CF3)2CFOCH2⁻ has 1 stretched or broken O–C bond (2.44 Å) and 1 new C–C contact at a bonding distance (1.58 Å). So this value isn't comparable with an intact ion's.", "ωB97M-V": 1.54, "PBE0-D3(BJ)": 1.5, "r²SCAN-D4": 1.46, "B2GP-PLYP-D3(BJ)": 1.48}, {"member": "e⁻ + CF3CH2OCF2CHF2 → CHF2CF2OCHCF3⁻ + H", "ωB97M-V": 2.04, "PBE0-D3(BJ)": 2.09, "r²SCAN-D4": 2.04, "B2GP-PLYP-D3(BJ)": 2.07}], "agreement": {"margin": 0.05, "all methods": {"on_each_member's_sign": {"agree": 3, "disagree": 0}, "on_each_pair's_order": {"agree": 3, "disagree": 0}}, "PBE0-D3(BJ) against ωB97M-V": {"on_each_member's_sign": {"agree": 3, "disagree": 0}, "on_each_pair's_order": {"agree": 3, "disagree": 0}, "mean_difference": 0.03, "mean_absolute_difference_as_percent_of_the_mean_size": 2.5, "mean_absolute_difference_in_changes_between_members_as_percent_of_their_mean_size": 7.5}, "r²SCAN-D4 against ωB97M-V": {"on_each_member's_sign": {"agree": 3, "disagree": 0}, "on_each_pair's_order": {"agree": 3, "disagree": 0}, "mean_difference": -0.02, "mean_absolute_difference_as_percent_of_the_mean_size": 1.5, "mean_absolute_difference_in_changes_between_members_as_percent_of_their_mean_size": 6.2}, "B2GP-PLYP-D3(BJ) against ωB97M-V": {"on_each_member's_sign": {"agree": 3, "disagree": 0}, "on_each_pair's_order": {"agree": 3, "disagree": 0}, "mean_difference": 0.00667, "mean_absolute_difference_as_percent_of_the_mean_size": 2.1, "mean_absolute_difference_in_changes_between_members_as_percent_of_their_mean_size": 6.8}}}]}